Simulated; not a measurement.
{"formula": "ZrGaGe", "space_group": "Cmcm", "property": "electric field gradients and quadrupole couplings", "method": {"name": "r²SCAN", "program": "dft", "known_error": "In our tests on 74 crystals, 83 quadrupole couplings of various elements lay typically 10% from the measured ones, and within 25% four times in five, though small ones can be far off."}, "notes": ["The gradients are for atoms at rest. Vzz is the tensor's principal value of largest size. A coupling is the size of eQVzz/h, for the isotope's tabulated quadrupole moment Q (Stone, IAEA, INDC(NDS)-0833, 2021)."], "caution": "Some of these results are doubtful; see the notes after them.", "structure": {"cell": {"a": 3.845, "b": 14.893, "c": 3.809}, "sites": [["Zr", "4c", 0, 0.0966, 0.25], ["Ga", "4c", 0, 0.7518, 0.25], ["Ge", "4c", 0, 0.434, 0.25]], "relaxed_in": "r²SCAN", "starting_structure": "a calculated one from the Alexandria database"}, "values": {"sites": {"Zr": {"Vzz_1e21_V_per_m2": -0.84, "asymmetry": 0.79, "isotope": "91Zr", "quadrupole_coupling_size_MHz": 3.58, "highest_NQR_line_MHz": 0.981}, "Ga": {"Vzz_1e21_V_per_m2": -2.98, "asymmetry": 0.35, "Vzz_axis": "along b", "isotope": "69Ga", "quadrupole_coupling_size_MHz": 12.3, "highest_NQR_line_MHz": 6.28}, "Ge": {"Vzz_1e21_V_per_m2": 15.7, "asymmetry": 0.39, "isotope": "73Ge", "quadrupole_coupling_size_MHz": 74.2, "highest_NQR_line_MHz": 12.2}}}, "ground_state": {"method": "r²SCAN", "program": "dft", "energy_above_hull_meV_per_atom": 35, "magnetic_order": "none"}, "notes_on_the_results": {"notes": ["By Löwdin's projections, Ga's p orbital along the axis of Vzz holds 0.79 electrons, and the two across it 0.67 each on average. These counts move charge from anions to cations, so they compare only between sites with like neighbours, and to about 0.03 electron. In our tests an imbalance of under 0.2 electron followed the gradient poorly.", "At Zr and Ge, a coarser mesh of k-points may change the gradient by up to a quarter, or by 0.04 × 10²¹ V/m² where it is small."]}, "run_times": {"this_property": ["r²SCAN single point with electric field gradients (6 atoms, 3,528 k-points): 17 s on 16 vCPUs (AMD EPYC).", "r²SCAN single point with electric field gradients (6 atoms, 1,728 k-points): 39 s on 4 vCPUs (AMD EPYC).", "r²SCAN single point (6 atoms, 800 k-points): 26 s on 4 vCPUs (AMD EPYC).", "Together these used 8.9 vCPU-minutes."]}}